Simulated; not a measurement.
{"formula": "MgZn3S4", "space_group": "Pm", "property": "vacancy", "of": {"defect": "Zn vacancy", "site": ["Zn", "1a", 0.4992, 0, 0.6632], "charge": 0}, "method": {"name": "r²SCAN supercell, relaxed in a fixed cell", "program": "dft", "known_error": "In 25 pure metals the vacancy's energy was 0.3 eV from the measured one on average and up to 1.1 eV off, and five vacancies other than O's in compounds with a gap were 0.2 to 1.1 eV too low; no alloy or metallic compound was checked, and of magnetic compounds only two oxides, whose O vacancies were 0.3 and 0.9 eV too high."}, "notes": ["It is in a supercell of 64 atoms that repeats every 12.0 Å.", "In the compound the chemical potential of Zn is at most its element's, and wherever it is lower, the vacancy costs less by as much.", "Only the neutral defect was calculated, though in a crystal with a gap a charged one may cost less.", "An element's sites are numbered in the order in which the structure lists them.", "The remaining notes are on the crystal's structure and ground state.", "The gap in r²SCAN is typically 20 to 30% too narrow, by our tests."], "structure": {"cell": {"a": 6.308, "b": 3.856, "c": 6.694, "beta": 90.03}, "sites": [["Mg", "1a", 0, 0, 0], ["Zn", "1a", 0.4992, 0, 0.6632], ["Zn", "1b", 0.4993, 0.5, 0.17], ["Zn", "1b", 1, 0.5, 0.5004], ["S", "1a", 0.1276, 0, 0.6577], ["S", "1a", 0.6125, 0, 0.9988], ["S", "1b", 0.1301, 0.5, 0.1768], ["S", "1b", 0.6271, 0.5, 0.5006]], "relaxed_in": "r²SCAN", "starting_structure": "a calculated one from the Alexandria database"}, "values": {"formation_energy_with_its_atom_put_in_its_element_eV": 4.74, "element_as": "hcp Zn (space group P6_3/mmc)", "change_of_net_moment_muB": 0.0}, "ground_state": {"method": "r²SCAN", "program": "dft", "energy_above_hull_meV_per_atom": 19, "magnetic_order": "none"}, "notes_on_the_results": {"notes": ["Of the sites that DFT relaxed, the cheapest is Zn1. With no atom moved, it would take 5.06 eV in a run without spin, and perhaps far less with spin.", "Relaxing moves the nearest atoms: 4 S by 0.01 to 0.49 Å inwards. That counts only the distance from the site, and the whole move is up to 0.94 Å. The distances that shorten by 0.4 Å or more, to under 3.6 Å, are 1 S–S from 3.85 to 2.12 Å, 1 Zn–Zn from 3.86 to 3.41 Å and 1 S–Zn from 4.52 to 3.60 Å.", "The crystal's gap in r²SCAN is 2.94 eV, and the vacancy leaves 2.0 empty states in it, about 2.6 eV above the valence band. Its filled levels lie up to about 0.2 eV above the valence band.", "A learned potential (PET-OMat) gave DFT its first guesses, and found no other low minimum by pushing the atoms around this vacancy. 12 further starting structures for DFT had a new bond between two of the vacancy's anions. One of those gave the lowest form. Also relaxed: Zn2 from a starting structure with bonded anions, 0.01 eV higher (its largest move is S's 0.89 Å and its shortest new contact is S–S at 2.12 Å); Zn2 from a starting structure with bonded anions, 0.06 eV higher (its largest move is S's 0.95 Å and its shortest new contact is S–S at 2.12 Å); Zn3 from a starting structure with bonded anions, 0.12 eV higher (its largest move is S's 0.88 Å and its shortest new contact is S–S at 2.12 Å); Zn1 from its first guess, 0.13 eV higher; Zn3 from its first guess, 0.16 eV higher; Zn2 from a starting structure with bonded anions, 0.17 eV higher; Zn2 from its first guess, 0.17 eV higher; Zn3 from a starting structure with bonded anions, 0.20 eV higher; Zn1 from a starting structure with bonded anions, 0.24 eV higher; Zn3 from a starting structure with bonded anions, 0.29 eV higher; Zn2 from a starting structure with bonded anions, 0.37 eV higher; Zn3 from a starting structure with bonded anions, 0.38 eV higher; and 1 more."]}, "run_times": {"this_property": ["The learned potential PET-OMat, relaxations of a supercell with a vacancy (63 atoms, 3 defect positions): 39 s on 16 vCPUs (Intel Xeon).", "r²SCAN relaxation in a fixed cell, 19 runs (4 k-points): from 15 s (63 atoms, 7 steps) to 95 s (63 atoms, spin-polarised, 4 steps) on 16 vCPUs, summing to 12 min.", "r²SCAN single point, 44 runs (63 atoms): from 12 s to 5.0 min (both of those: 4 k-points, spin-polarised) on 16 vCPUs, summing to 37 min.", "r²SCAN single point, 3 runs: from 10 s (8 atoms, 32 k-points) to 63 s (63 atoms, 4 k-points) on 4 vCPUs (Intel Xeon), summing to 89 s.", "Together these used 13 vCPU-hours.", "Its runs, timed or not, include those on the perfect crystal, but not any shared ones behind its element's energy."]}}